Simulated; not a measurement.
{"formula": "Sr4OI6", "space_group": "P6_3mc", "property": "piezoelectric response", "method": {"name": "r²SCAN+rVV10, from the Berry phases and stresses of strained cells, the Born charges and the vibrations at Γ, at 0 K, with the response to a field in r²SCAN", "program": "dft", "known_error": "In our tests of r²SCAN on three crystals like wurtzite, d₃₃ was 2 to 20% from the measured one, and a soft crystal's coefficients, or those whose electrons' and atoms' parts largely cancel, can be much further off."}, "notes": ["The coefficients are the independent ones of one domain, in Voigt's notation, with x along a and y in the plane of a and b. e is for a held strain, and d for a free crystal. Both change sign in the inverted crystal.", "The values leave out spin–orbit coupling.", "The remaining notes are on the crystal's structure and ground state.", "The gap of a halide in r²SCAN+rVV10 is typically 25 to 35% too narrow, by our tests.", "With spin–orbit coupling a gap in r²SCAN+rVV10 is usually too narrow, so it needn't be nearer the real one than the gap without."], "caution": "Some of these results are doubtful; see the notes after them.", "structure": {"cell": {"a": 10.465, "c": 8.068}, "sites": [["Sr", "2b", "1/3", "2/3", 0], ["Sr", "6c", 0.2061, 0.7939, 0.3881], ["O", "2b", "1/3", "2/3", 0.2952], ["I", "6c", 0.1342, 0.8658, 0.01], ["I", "6c", 0.4649, 0.5351, 0.6948]], "relaxed_in": "r²SCAN+rVV10", "starting_structure": "a measured one from the Crystallography Open Database"}, "values": {"largest_longitudinal_e_C_per_m2": 0.08, "largest_longitudinal_d_pC_per_N": 2.2, "largest_shear_d_pC_per_N": 2.4, "size_of_hydrostatic_d_pC_per_N": 1.0, "largest_longitudinal_g_mV_m_per_N": 30.2, "largest_thickness_coupling_k2_percent": 0.2, "largest_shear_thickness_coupling_k2_percent": 0.1, "largest_clamped_film_e31f_C_per_m2": 0.03, "largest_harvesting_figure_GPa": 0.02, "e_C_per_m2": {"e15": -0.03, "e31": 0.0, "e33": -0.08}, "d_pC_per_N": {"d15": -2.4, "d31": 0.6, "d33": -2.2}, "elastic_constants_GPa": {"C11": 48.5, "C12": 21.6, "C13": 18.6, "C33": 46.9, "C44": 12.4}}, "ground_state": {"method": "r²SCAN+rVV10", "program": "dft", "energy_above_hull_meV_per_atom": 0, "magnetic_order": "none"}, "notes_on_the_results": {"notes": ["The longitudinal e is largest in size along c, at −0.08 C/m². Of that, +0.04 comes from the electrons with the atoms held, and −0.12 from the atoms' shifts, to which the vibration at 133 cm⁻¹ (91% Sr, by kinetic energy) gives −0.13.", "A plate's most nearly longitudinal thickness vibration has a coupling k² of up to 0.2%, with the plate's normal along c. Along it, the static permittivity with the cell held is 8.3, and the stiffness against stretching is 47 GPa. A shear thickness vibration's k² is up to 0.1%, with the normal along any direction 61° from c. Its motion is along (x, y, z) = (−0.44, 0.00, 0.90) if the normal lies between x and z, with an e of 0.03 C/m² in size and a stiffness at zero field of 13.8 GPa. The static permittivity along that normal is 9.1.", "In a film that its substrate holds in the plane, the transverse coefficient e₃₁,f, which is the charge on its faces for a stretch in the plane, is up to 0.03 C/m² in size, with the film's normal along c. The harvesting figure e₃₁,f²/ε is under 0.1 GPa.", "In size, the largest longitudinal d is 2.2 pC/N, along c. The largest voltage coefficient g of a plate with electrodes on its faces, which is d over the free crystal's permittivity, both along its normal, is 30.2 mV m/N, along c. The largest shear coefficient of any cut is 2.4 pC/N in size, with the field along any direction normal to c, and the shear in a plane that contains the field. The hydrostatic coefficient, which is the polarisation that an equal pressure on all sides gives, is 1.0 pC/N in size. For a field along the polar axis, in whichever sense gives the larger result, the least of the three principal strain coefficients is −0.6 pC/N. That is no further from zero than its error of 0.8 pC/N, so its sign isn't settled.", "No total e here reaches 0.1 C/m², and two programs' values can differ by 0.02 C/m², so e and the figures that follow from it are rough.", "The remaining notes are on the crystal's structure and ground state.", "The ground state's band edges weren't searched for again with spin–orbit coupling, so its gap with that may be too wide."]}, "run_times": {"this_property": ["r²SCAN+rVV10 finite-difference Γ-point phonons with their ground state (22 atoms, 3×3×3 k-mesh): 3.3 min on 16 vCPUs (AMD EPYC).", "r²SCAN DFPT permittivity and Born charges with their ground state (22 atoms, 3×3×3 k-mesh, further k-points of its own for the field's response): 38 s on 16 vCPUs (AMD EPYC).", "r²SCAN+rVV10 single point with Berry-phase polarisation, 3 runs (22 atoms, 3×3×3 k-mesh): 32 to 35 s each on 4 vCPUs (AMD EPYC), summing to 1.7 min.", "r²SCAN+rVV10 single point with Berry-phase polarisation, 2 runs (22 atoms, 3×3×3 k-mesh): 19 to 20 s each on 16 vCPUs (AMD EPYC).", "Together these used 80 vCPU-minutes."]}}